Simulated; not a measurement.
{"formula": "Sc6Pd5Ag", "space_group": "Immm", "property": "optical response and colour of a metal", "method": {"name": "r²SCAN", "program": "dft", "known_error": "In our tests on 21 metals, its reflectance near 633 nm missed the measured one by 4 percentage points in the median, but by 19 to 28 in copper, TiN and AuAl₂, and in an earlier test by 38 in VN."}, "notes": ["The spectrum is that of independent particles, without local fields or spin–orbit coupling. The free electrons' damping isn't calculated, but taken as 0.1 eV. The transitions between bands are smeared by 0.1 eV, and their lifetimes, which would smooth peaks and dips, are left out.", "A reflectance is a flat surface's at normal incidence, and the colour is that of its mirror reflection in daylight. They and ε are means over polarisations. The film is free-standing and has that mean ε, and the sunlight is AM1.5G. The sphere is far smaller than the wavelength, and a value for a range is a mean over photon energy. The dip is the lowest clear local minimum from 390 to 750 nm, and its place is only rough.", "The lowest plasmon is taken as the first energy at which ε₁ rises through zero with an ε₂ under 2, or under 5 if that zero is sharp. The strongest peak of energy loss can lie far higher. Over 8 eV ε₁ often grazes zero, so the plasmon can be many eV wide, and another zero could have counted. Its energy hasn't been tested against measurement."], "structure": {"cell": {"a": 4.68, "b": 6.654, "c": 14.013}, "sites": [["Sc", "4g", 0, 0.2432, 0], ["Sc", "8l", 0, 0.2533, 0.3307], ["Pd", "2b", 0, 0.5, 0.5], ["Pd", "4i", 0, 0, 0.1678], ["Pd", "4j", 0.5, 0, 0.3361], ["Ag", "2c", 0.5, 0.5, 0]], "relaxed_in": "r²SCAN", "starting_structure": "a calculated one from the Alexandria database"}, "values": {"unscreened_plasma_energy_of_free_electrons_eV": 5.89, "least_unscreened_plasma_energy_over_polarisations_eV": 5.59, "polarisation_of_plasmon_and_onset": "none, as they are those of the mean ε", "lowest_plasmon_eV": 10.71, "interband_onset_eV": null, "reflectance_percent": {"450 nm": 22, "550 nm": 39, "633 nm": 59, "650 nm": 61}, "permittivity_at_633_nm": {"ε1": -5.1, "ε2": 5.6}, "dip_in_reflectance": {"wavelength_nm": 460, "reflectance_percent": 22}, "interband_ε2": {"0.5 eV": 14, "0.75 eV": 7.5, "1 eV": 13, "1.25 eV": 10, "1.5 eV": 6.9, "2 eV": 5.0, "3 eV": 5.5, "5 eV": 13}, "plasmonic_quality_−ε1/ε2_at_633_nm": 0.91, "colour_CIELAB": {"L*": 70, "a*": 12, "b*": 26, "C*": 29}, "sunlight_absorbed_by_an_opaque_piece_percent": 38, "daylight_through_a_10_nm_film_percent": 61, "width_of_hyperbolic_range_eV": 0.0, "absorption_of_a_small_sphere_in_water_um2_per_um3": {"400 to 700 nm": 31, "700 to 1350 nm": 6.7}, "mean_interband_ε2_from_800_to_2500_nm": 9.7}, "ground_state": {"method": "r²SCAN", "program": "dft", "energy_above_hull_meV_per_atom": 5, "magnetic_order": "none"}, "notes_on_the_results": {"notes": ["The free electrons' plasma energy is 5.89 eV (6.1 along a, 6.0 along b and 5.6 along c). The mean ε₁ first rises through zero at 2.42 eV, but with an ε₂ of 4.4 that is too damped to count as a plasmon. With such a loss a zero counts only if its width is under a fifth of its energy, and this one's width is 1.09 eV. The lowest zero that is sharp, or has little loss, is the plasmon at 10.71 eV.", "Up to 8 eV, the mean ε₂ of the transitions between bands has local peaks of 14 at 1.1 eV, 15 at 4.6 eV and 6.0 at 7.1 eV. It is already over 1 at 0.3 eV, the lowest energy that is looked at, so no onset is given. A clear window, in which it stays under 1 just above the plasmon, is looked for only where the plasmon lies under 5 eV.", "Between 0.5 and 5 eV, a small sphere of it in water absorbs with its most prominent peak at 2.18 eV, where its cross-section for each volume is 47 μm² per μm³ and ε is −2.5 + 4.6i. The sphere's plasmon needs ε₁ near −3.5 and a small ε₂."]}, "run_times": {"this_property": ["r²SCAN single point with independent-particle optics (12 atoms, 243 k-points, 209 bands, k·p interpolation between the k-points): 3.8 min on 4 vCPUs (AMD EPYC)."]}}